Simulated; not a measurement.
{"material": "amorphous SiO₂/largely crystalline HfO₂ with an oxide layer of 75% Lu and 25% Zr", "family": "dipole layers between amorphous silica and largely crystalline hafnia", "design": {"dopant": "Lu", "codopant": "Zr", "share": 25}, "added_cations_1e14_per_cm2": {"Lu": 5.44, "Zr": 1.81}, "method": "Learned potentials made this structure. NEP89 quenched the two films, and PET-MAD relaxed them, and then, with every mass set to 25 u, melted the middle of the stack at 5000 K, held it at 3200 K for 4.5 ps, cooled it to 1400 K in 9 ps and then to 100 K, and relaxed it. r²SCAN at 500 eV (PAW, Γ point, dipole correction) then relaxed it for up to 12 steps, towards 0.12 eV/Å. Atoms tagged 0 stayed where the potentials put them, and those tagged 2 moved as one body. The undoped stacks' and crystalline oxides' values were calculated beforehand in the DFT code, with the same PAW files. A threshold shift is the vacuum step of a blank, which is the same stack with a layer of HfO₂, less this stack's.", "check_against_measurements": "This method missed its check: for six elements, differences between mean shifts were 0.32 V off, where 0.25 was allowed and predicting no change gives 0.44. That supports a large change's direction, and not its size. The other quantities are unchecked. No measured shift was compared for Lu. No measured shift was compared for Zr.", "limits": "There is no silicon channel, gate metal or fixed charge, and the layer was put at the interface by hand. The potentials have no explicit long-range electrostatics. PET-MAD's energies favour large dipoles more than r²SCAN's do, so it probably exaggerates differences between layers. The slab's free faces can set its gap. The melt's height is fixed by an assumed volume for each oxide, which the added thickness mostly repeats.", "note": "This is one small glass. Its step scatters from glass to glass by 0.6 to 1.2 V, depending on the layer, so only the mean of many is a prediction. A state's shares are as the DFT code divides it among the atoms, and another division would give other shares.", "zero_of_the_shifts": "The blank only adds HfO₂ to HfO₂, which should shift nothing, yet its vacuum step lies 0.26 ± 0.05 V from that of the stack with no layer, for an unknown cause. So the zero of these shifts is unsure by about that much, and those from the blank were mostly more negative than the measured ones. This layer's mean shift is negative from the blank and positive from the stack with no layer, so the calculation doesn't show which way it moves a threshold.", "threshold_shift_of_all_cells_V": {"mean": -0.255, "standard_error": 0.071, "cells": 127, "mean_from_the_stack_with_no_layer": 0.009}, "r2SCAN": {"vacuum_step_hafnia_less_silica_eV": -1.171, "slab_gap_eV": 3.953, "highest_filled_state_shares": {"Si": 0.0, "O": 0.9, "Hf": 0.02, "Lu": 0.07, "Zr": 0.0}, "lowest_empty_state_shares": {"Si": 0.0, "O": 0.4, "Hf": 0.56, "Lu": 0.01, "Zr": 0.02}, "threshold_shift_V": -0.762, "largest_force_left_eV_per_angstrom": 0.119, "dopants": {"Lu": {"effective_coordination_number": 5.1, "oxygen_bond_angstrom": 2.212, "share_of_its_oxygens_on_Si": 0.35, "share_of_its_oxygens_on_Hf": 0.55}, "Zr": {"effective_coordination_number": 4.75, "oxygen_bond_angstrom": 2.044, "share_of_its_oxygens_on_Si": 0.2, "share_of_its_oxygens_on_Hf": 0.6}}, "Si_O_Si_bridges": 42, "oxygens_on_one_Si": 12, "O_O_bonds": 0}, "structure_from_the_learned_potentials": {"cell_angstrom": [10.5, 10.5, 29.0], "elements": "Si O O O O Si Si O O O Si O Si O O Si Si O Si Si O O O O O O O Si O O Si O O O O O O O Si O Si Si O O Si O Si O O O O Si O O O O Si O O O Si O O Si O O Si O O Si Si Si O Hf Hf O O O O O O O O Hf O Hf O O O O O Hf O Hf O Hf O O O O O Hf Hf O O Hf Hf O O O O O Hf Hf O O O O Hf Hf O O O O Hf Hf O O O O Hf Hf O O Hf Hf O Hf Hf O O O Hf O Lu O Lu Lu O O Lu O O O Zr O O O Zr Lu O O O Lu O", "tags": "000001011011011100101010101100101100001101100101011011011110000110100100221222121111112221212121122121112212111222111122122112111222222112212211111111111111111111111", "positions_angstrom": [[2.89, 8.423, 5.67], [7.888, 6.806, 6.018], [8.286, 2.009, 6.996], [9.665, 8.575, 5.522], [4.387, 8.602, 5.094], [0.506, 8.653, 16.48], [6.776, 9.222, 8.551], [4.075, 3.385, 9.665], [1.093, 9.438, 15.176], [8.072, 8.752, 7.687], [3.28, 0.413, 12.318], [10.494, 5.7, 10.477], [1.938, 3.24, 6.737], [6.734, 10.43, 9.612], [4.762, 0.097, 11.653], [9.17, 5.137, 9.727], [1.843, 8.073, 8.211], [3.144, 2.26, 6.257], [7.487, 7.385, 10.869], [1.388, 6.0, 6.211], [6.074, 2.172, 10.445], [4.971, 0.527, 5.504], [9.64, 1.441, 11.241], [1.742, 9.541, 5.312], [4.578, 8.049, 13.836], [8.966, 5.626, 8.206], [7.19, 0.586, 12.173], [1.507, 0.394, 14.614], [0.643, 9.047, 7.67], [0.4, 2.81, 6.432], [10.238, 2.153, 9.936], [2.182, 4.626, 5.974], [4.024, 7.797, 11.284], [7.023, 1.649, 18.855], [7.006, 9.18, 5.259], [5.868, 2.868, 5.949], [1.496, 6.551, 7.743], [10.315, 5.756, 5.914], [2.467, 8.216, 11.263], [6.62, 7.931, 9.592], [8.16, 8.385, 6.093], [6.164, 0.647, 10.968], [9.298, 0.82, 19.68], [10.125, 0.452, 6.042], [8.85, 5.644, 6.582], [2.989, 1.945, 12.047], [0.329, 9.528, 6.132], [1.982, 8.199, 9.753], [4.987, 1.571, 8.008], [9.318, 3.518, 9.713], [1.617, 7.062, 12.041], [9.874, 1.693, 7.014], [1.244, 2.609, 10.4], [5.538, 3.093, 13.155], [2.157, 7.042, 5.234], [4.5, 5.609, 12.766], [4.829, 7.174, 12.523], [2.471, 4.89, 10.728], [7.933, 5.808, 10.562], [5.635, 9.435, 7.424], [4.702, 1.822, 6.416], [6.578, 3.609, 8.31], [3.113, 8.473, 7.287], [1.188, 5.557, 11.551], [0.379, 0.876, 13.557], [1.97, 3.516, 8.322], [2.464, 3.529, 9.82], [10.328, 1.296, 8.498], [8.047, 4.34, 6.118], [5.431, 2.717, 9.087], [7.188, 3.207, 6.84], [5.518, 9.542, 5.811], [3.654, 2.09, 22.078], [0.153, 0.62, 23.471], [2.469, 6.45, 18.054], [7.149, 2.089, 22.083], [5.398, 4.577, 23.848], [5.404, 7.018, 23.899], [5.637, 8.703, 20.196], [5.405, 9.826, 23.844], [1.593, 7.467, 16.647], [6.434, 7.872, 16.348], [6.907, 9.491, 18.125], [3.621, 9.445, 19.699], [9.492, 8.176, 16.199], [0.319, 4.249, 19.743], [0.15, 4.618, 21.891], [0.148, 7.341, 22.086], [0.158, 9.869, 21.887], [2.704, 4.574, 17.482], [1.906, 9.824, 23.842], [7.912, 9.365, 16.131], [3.65, 4.618, 21.892], [3.563, 2.153, 19.651], [0.151, 2.092, 22.085], [7.011, 4.072, 19.579], [1.807, 8.6, 20.263], [3.651, 7.339, 22.088], [8.899, 4.577, 23.846], [6.328, 5.016, 15.027], [7.156, 7.337, 22.08], [5.704, 7.56, 18.395], [6.509, 4.8, 13.102], [0.797, 5.953, 19.061], [1.905, 1.765, 23.894], [3.654, 0.619, 23.469], [5.542, 0.936, 17.479], [8.897, 7.022, 23.906], [6.041, 2.442, 16.134], [3.106, 3.732, 15.018], [8.94, 8.895, 20.21], [3.657, 9.864, 21.888], [7.152, 5.871, 23.475], [8.9, 3.207, 22.373], [5.274, 3.306, 20.205], [4.014, 2.299, 17.722], [8.0, 9.878, 14.268], [8.595, 8.405, 11.386], [7.15, 0.622, 23.474], [8.901, 8.457, 22.371], [4.213, 9.481, 17.633], [1.899, 4.574, 23.847], [8.905, 9.83, 23.839], [7.961, 3.799, 17.725], [8.942, 2.008, 18.11], [1.901, 8.455, 22.37], [3.055, 0.219, 13.959], [4.323, 6.701, 16.833], [2.212, 0.568, 19.627], [5.399, 1.77, 23.901], [5.4, 3.209, 22.373], [5.404, 8.455, 22.372], [1.895, 7.016, 23.9], [7.152, 9.867, 21.89], [0.146, 5.87, 23.476], [7.425, 10.238, 19.884], [0.256, 3.036, 18.074], [1.902, 3.207, 22.371], [3.648, 5.869, 23.478], [3.814, 7.38, 19.198], [8.899, 1.77, 23.9], [7.152, 4.615, 21.892], [0.318, 9.904, 19.754], [1.969, 3.308, 20.27], [3.367, 3.766, 12.946], [8.907, 3.552, 20.186], [4.675, 4.194, 16.33], [9.093, 10.177, 12.487], [10.382, 3.76, 15.306], [5.751, 10.332, 15.71], [9.992, 2.942, 13.198], [1.657, 1.398, 15.865], [6.468, 5.838, 18.928], [8.569, 0.686, 16.755], [4.649, 8.513, 15.769], [8.322, 2.235, 14.344], [4.885, 0.614, 19.598], [2.269, 9.739, 11.755], [1.489, 3.297, 16.309], [6.536, 1.274, 14.188], [6.432, 7.011, 12.141], [8.432, 4.544, 13.28], [1.06, 4.498, 12.751], [8.166, 3.946, 15.541], [0.462, 9.544, 17.833]]}, "structure_after_r2SCAN": {"cell_angstrom": [10.5, 10.5, 29.0], "elements": "Si O O O O Si Si O O O Si O Si O O Si Si O Si Si O O O O O O O Si O O Si O O O O O O O Si O Si Si O O Si O Si O O O O Si O O O O Si O O O Si O O Si O O Si O O Si Si Si O Hf Hf O O O O O O O O Hf O Hf O O O O O Hf O Hf O Hf O O O O O Hf Hf O O Hf Hf O O O O O Hf Hf O O O O Hf Hf O O O O Hf Hf O O O O Hf Hf O O Hf Hf O Hf Hf O O O Hf O Lu O Lu Lu O O Lu O O O Zr O O O Zr Lu O O O Lu O", "tags": "000001011011011100101010101100101100001101100101011011011110000110100100221222121111112221212121122121112212111222111122122112111222222112212211111111111111111111111", "positions_angstrom": [[2.89, 8.423, 5.67], [7.888, 6.806, 6.018], [8.286, 2.009, 6.996], [9.665, 8.575, 5.522], [4.387, 8.602, 5.094], [1.086, 8.493, 16.475], [6.776, 9.222, 8.551], [4.12, 3.381, 9.664], [1.627, 9.302, 15.172], [8.072, 8.752, 7.687], [3.461, 0.377, 12.226], [10.533, 5.632, 10.534], [1.938, 3.24, 6.737], [6.859, 10.475, 9.536], [4.908, 0.018, 11.534], [9.219, 5.12, 9.725], [1.843, 8.073, 8.211], [3.144, 2.26, 6.257], [7.566, 7.379, 10.834], [1.388, 6.0, 6.211], [6.149, 2.158, 10.446], [4.971, 0.527, 5.504], [9.769, 1.428, 11.238], [1.742, 9.541, 5.312], [4.787, 7.911, 13.908], [8.966, 5.626, 8.206], [7.346, 0.448, 12.112], [1.862, 0.287, 14.584], [0.643, 9.047, 7.67], [0.4, 2.81, 6.432], [10.288, 2.168, 9.918], [2.182, 4.626, 5.974], [4.128, 7.693, 11.344], [7.676, 1.382, 18.854], [7.006, 9.18, 5.259], [5.868, 2.868, 5.949], [1.496, 6.551, 7.743], [10.315, 5.756, 5.914], [2.587, 8.163, 11.262], [6.629, 7.952, 9.615], [8.16, 8.385, 6.093], [6.307, 0.622, 10.926], [9.956, 0.594, 19.64], [10.125, 0.452, 6.042], [8.85, 5.644, 6.582], [3.155, 1.904, 11.918], [0.329, 9.528, 6.132], [2.091, 8.174, 9.746], [4.987, 1.571, 8.008], [9.338, 3.499, 9.677], [1.673, 7.057, 12.034], [9.874, 1.693, 7.014], [1.273, 2.672, 10.42], [5.817, 2.997, 13.185], [2.157, 7.042, 5.234], [4.766, 5.503, 12.75], [5.002, 7.093, 12.551], [2.544, 4.96, 10.627], [7.968, 5.784, 10.547], [5.635, 9.435, 7.424], [4.702, 1.822, 6.416], [6.578, 3.609, 8.31], [3.113, 8.473, 7.287], [1.295, 5.534, 11.551], [0.696, 0.716, 13.544], [1.97, 3.516, 8.322], [2.513, 3.556, 9.805], [10.328, 1.296, 8.498], [8.047, 4.34, 6.118], [5.466, 2.695, 9.097], [7.188, 3.207, 6.84], [5.518, 9.542, 5.811], [4.344, 1.877, 22.088], [0.843, 0.407, 23.481], [3.058, 6.278, 18.07], [7.839, 1.876, 22.092], [6.088, 4.364, 23.857], [6.094, 6.805, 23.908], [6.312, 8.487, 20.198], [6.095, 9.614, 23.854], [2.186, 7.313, 16.656], [6.993, 7.672, 16.315], [7.538, 9.261, 18.109], [4.281, 9.217, 19.724], [10.062, 8.033, 16.199], [0.979, 4.045, 19.758], [0.84, 4.405, 21.9], [0.838, 7.128, 22.095], [0.848, 9.656, 21.896], [3.204, 4.406, 17.448], [2.596, 9.611, 23.852], [8.451, 9.172, 16.072], [4.341, 4.405, 21.902], [4.223, 1.944, 19.68], [0.841, 1.879, 22.094], [7.679, 3.885, 19.589], [2.466, 8.372, 20.262], [4.341, 7.126, 22.098], [9.589, 4.364, 23.856], [6.705, 4.858, 15.041], [7.846, 7.124, 22.089], [6.343, 7.331, 18.397], [6.802, 4.701, 13.105], [1.417, 5.771, 19.106], [2.595, 1.552, 23.904], [4.344, 0.406, 23.479], [6.166, 0.72, 17.518], [9.587, 6.809, 23.915], [6.587, 2.268, 16.11], [3.476, 3.578, 14.979], [9.62, 8.669, 20.219], [4.347, 9.651, 21.897], [7.842, 5.658, 23.484], [9.59, 2.994, 22.383], [5.959, 3.088, 20.214], [4.653, 2.111, 17.758], [8.383, 9.671, 14.202], [8.745, 8.36, 11.254], [7.84, 0.409, 23.483], [9.591, 8.244, 22.38], [4.815, 9.256, 17.68], [2.589, 4.361, 23.856], [9.595, 9.617, 23.848], [8.532, 3.548, 17.726], [9.554, 1.773, 18.075], [2.591, 8.242, 22.38], [3.377, 0.23, 13.866], [4.91, 6.475, 16.87], [2.873, 0.352, 19.669], [6.089, 1.557, 23.91], [6.09, 2.996, 22.382], [6.094, 8.242, 22.381], [2.585, 6.803, 23.91], [7.842, 9.654, 21.899], [0.837, 5.657, 23.486], [8.098, 9.982, 19.875], [0.827, 2.874, 18.074], [2.592, 2.994, 22.38], [4.338, 5.656, 23.488], [4.463, 7.146, 19.224], [9.589, 1.557, 23.91], [7.842, 4.402, 21.901], [0.996, 9.709, 19.763], [2.633, 3.102, 20.272], [3.643, 3.668, 12.91], [9.571, 3.349, 20.191], [5.091, 3.947, 16.294], [9.319, 10.089, 12.381], [10.699, 3.557, 15.285], [6.246, 10.134, 15.734], [10.324, 2.799, 13.136], [1.997, 1.3, 15.837], [7.177, 5.672, 18.978], [9.112, 0.496, 16.692], [5.167, 8.289, 15.827], [8.665, 1.995, 14.215], [5.531, 0.397, 19.595], [2.42, 9.695, 11.735], [1.852, 3.201, 16.256], [6.852, 1.089, 14.162], [6.602, 7.042, 12.164], [8.695, 4.337, 13.202], [1.31, 4.462, 12.75], [8.465, 3.636, 15.528], [1.091, 9.368, 17.838]]}, "run_times": ["melt and quench of 2 cells with the learned potential PET-MAD, 64 runs (165 atoms): 2,137 to 4,841 s each on 4 vCPUs (AMD EPYC, Intel Xeon).", "r²SCAN relaxation, 127 runs (165 atoms): 140 to 736 s each on 16 vCPUs (AMD EPYC, Intel Xeon).", "HSE06 single point, 4 runs (165 atoms): 404 to 910 s each on 16 vCPUs (AMD EPYC, Intel Xeon)."]}